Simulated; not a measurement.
{"formula": "MgTaNbO6", "space_group": "P2_12_12", "property": "electronic permittivity and Born charges", "method": {"name": "HSE06 perturbation theory, with the ions held, on the structure from r²SCAN", "program": "dft", "known_error": "In our tests of HSE06 on 19 crystals without moments, the electronic permittivity was typically 2% from the measured one, and at worst 35% too low."}, "notes": ["The indices and the reflectance, at normal incidence, hold well below the gap and above the vibrations, and the polarisability is by Clausius and Mossotti's relation. A single permittivity is a mean over directions, and the single index and the reflectance follow from the mean electronic permittivity. The principal indices are listed lowest first, and the birefringence is their spread.", "Tensors have x along a and y in the plane of a and b, and a Born tensor is that of the atom at its site's listed position, with a row for each direction of the field. An element's sites are numbered in the structure's order.", "The structure's stability wasn't tested in HSE06.", "The values leave out spin–orbit coupling.", "The remaining notes are on the crystal's structure and ground state.", "In a wide-gap oxide of Ti, V, Nb, Ta, Mo or W, the gap in r²SCAN is typically 0 to 15% below the measured edge of absorption, by our tests."], "structure": {"cell": {"a": 5.034, "b": 14.202, "c": 5.715}, "sites": [["Mg", "2a", 0, 0, 0.0812], ["Mg", "2b", 0, 0.5, 0.5927], ["Ta", "4c", 0.0051, 0.3394, 0.0721], ["Nb", "4c", 0.005, 0.1588, 0.5659], ["O", "4c", 0.1593, 0.079, 0.3634], ["O", "4c", 0.1599, 0.4204, 0.8675], ["O", "4c", 0.1664, 0.7436, 0.375], ["O", "4c", 0.1712, 0.755, 0.8758], ["O", "4c", 0.1785, 0.0959, 0.8529], ["O", "4c", 0.1787, 0.4039, 0.3568]], "relaxed_in": "r²SCAN", "starting_structure": "a guess, made by putting other elements into another crystal's structure, and relaxing or resizing it with learned potentials"}, "values": {"electronic_permittivity": 4.15, "refractive_index": 2.04, "principal_refractive_indices": [1.965, 2.016, 2.123], "birefringence": 0.158, "reflectance_below_the_gap": 0.116, "electronic_polarisability_Å3_per_formula_unit": 12.5, "electronic_permittivity_tensor": [[4.51, 0, 0], [0, 3.86, 0], [0, 0, 4.06]], "born_charges_e": [{"site": "Mg1", "mean": 2.69, "tensor": [[2.22, -0.04, 0], [-0.01, 3.35, 0], [0, 0, 2.49]]}, {"site": "Mg2", "mean": 2.69, "tensor": [[2.35, -0.04, 0], [0.09, 3.35, 0], [0, 0, 2.36]]}, {"site": "Ta", "mean": 5.81, "tensor": [[6.87, 0.24, 0.75], [0.35, 4.77, -0.13], [-0.66, 0.79, 5.78]]}, {"site": "Nb", "mean": 5.73, "tensor": [[6.77, -0.2, 0.7], [-0.27, 4.84, -0.01], [-0.6, -0.71, 5.59]]}, {"site": "O1", "mean": -2.14, "tensor": [[-1.71, 0.67, 0.47], [0.73, -2.41, -1.06], [0.7, -1.07, -2.29]]}, {"site": "O2", "mean": -2.18, "tensor": [[-1.75, -0.65, 0.43], [-0.7, -2.44, 1.01], [0.66, 1.01, -2.34]]}, {"site": "O3", "mean": -2.54, "tensor": [[-2.94, 1.25, 0.08], [1.04, -2.4, -0.99], [0.24, -1.25, -2.29]]}, {"site": "O4", "mean": -2.5, "tensor": [[-2.94, -1.23, 0.1], [-0.99, -2.24, 0.86], [0.36, 1.31, -2.31]]}, {"site": "O5", "mean": -2.45, "tensor": [[-3.26, -0.58, -1.06], [-0.43, -1.75, 0.32], [-1.0, 0.22, -2.34]]}, {"site": "O6", "mean": -2.43, "tensor": [[-3.33, 0.61, -1.08], [0.44, -1.72, -0.27], [-0.98, -0.19, -2.23]]}]}, "ground_state": {"method": "r²SCAN", "program": "dft", "energy_above_hull_meV_per_atom": 0, "magnetic_order": "none"}, "run_times": {"this_property": ["HSE06 single point (36 atoms, 9 k-points): 33 s on 16 vCPUs (Intel Xeon).", "HSE06 DFPT permittivity and Born charges with their ground state (36 atoms, 9 k-points, further k-points of its own for the field's response): 2.5 min on 16 vCPUs (Intel Xeon).", "Together these used 49 vCPU-minutes."]}}